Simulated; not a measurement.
{"formula": "Li2ZnSnSe4", "space_group": "Pc", "property": "point defect", "of": {"defect": "Se vacancy", "site": ["Se", "2a", 0.8689, 0.3455, 0.7507]}, "method": {"name": "r²SCAN supercell at one k-point, searched from several starting structures in PBEsol, corrected for its size, and set against HSE06's band edges", "program": "VASP 6.6.1, with our DFT code for the band edges and the permittivity, and pydefect 0.10.1 for the correction", "known_error": "Seven anion vacancies' levels were 0.6 eV from measured ones on average; formation energies were 0.5 eV off for Schottky and Frenkel pairs, nearly all in halides, and a like calculation of neutral oxygen vacancies was 0.8 eV off."}, "notes": ["The remaining notes are on the crystal's structure and ground state.", "The gap in r²SCAN is typically 20 to 30% too narrow, by our tests."], "caution": "Some of these results are doubtful; see the notes after them.", "structure": {"cell": {"a": 6.732, "b": 7.068, "c": 10.738, "beta": 128.78}, "sites": [["Li", "2a", 0, 0.1598, 0], ["Li", "2a", 0.2534, 0.335, 0.755], ["Zn", "2a", 0.7475, 0.3249, 0.2509], ["Sn", "2a", 0.4995, 0.1729, 0.5028], ["Se", "2a", 0.1166, 0.1822, 0.4982], ["Se", "2a", 0.382, 0.3277, 0.2515], ["Se", "2a", 0.6275, 0.1673, 0.0086], ["Se", "2a", 0.8689, 0.3455, 0.7507]], "relaxed_in": "r²SCAN", "starting_structure": "a measured one from the Crystallography Open Database"}, "values": {"host_band_gap_eV": 2.57, "stable_charges": [2, 1, 0], "further_charges_may_be_stable": true, "transition_levels": [{"charges": "+2/+1", "above_valence_band_eV": 0.57, "below_conduction_band_eV": 2.0}, {"charges": "+1/0", "above_valence_band_eV": 0.77, "below_conduction_band_eV": 1.8}], "formation_energy_with_fermi_level_at_valence_band_top_eV": {"+2": -0.15, "+1": 0.42, "0": 1.2}, "formation_energy_with_fermi_level_in_mid_gap_eV": 1.2, "growth_for_these_energies": {"favours_the_defect": "most", "chemical_potentials_from_elements_at_0_K_eV": {"Se": -0.7}, "in_equilibrium_with": ["solid ZnSe from the Materials Project", "solid Li₂Se from the Materials Project", "solid SnSe from the Materials Project"]}, "opposite_growth": {"chemical_potentials_from_elements_at_0_K_eV": {"Se": 0.0}, "in_equilibrium_with": ["elemental Se"], "adds_to_formation_energy_eV": 0.71}, "unpaired_electrons": {"+2": 0, "+1": 1, "0": 0}, "capture_of_a_carrier": {"charge_before": 1, "captures": "electron", "zero_phonon_line_eV": 1.8, "relaxation_energy_eV": 0.74, "mean_phonon_energy_meV": 21, "huang_rhys_factor": 34.8, "classical_barrier_to_nonradiative_capture_eV": 0.39, "emission_peak_if_radiative_eV": 1.07, "emission_width_at_300_K_eV": 0.47}}, "ground_state": {"method": "r²SCAN", "program": "our DFT code", "energy_above_hull_meV_per_atom": 0, "magnetic_order": "none"}, "notes_on_the_results": {"notes": ["Charges from +2 to 0 were calculated, in a supercell of 48 atoms whose images lie 9.8 Å apart. There, at one mean-value k-point, away from Γ, VASP relaxed nine defect structures with PBEsol, and then, with r²SCAN, the best at each charge that the defect held. A relaxation stops, often at its first step in the second functional, once it is predicted to gain under 4 meV more in the first or 8 meV in the second, and that gain is counted. One that runs out of steps may have up to 50 meV left. The size correction (after Kumagai and Oba) uses a static permittivity of 7.5 to 8.3 by axis. Of three sites it is on the one that is lowest at a charge of +2, by 0.08 and 0.15 eV in PBEsol. Its other charges were started only there, and on another site its levels may differ. Of the four sites that Se has, only three were calculated.", "Aligned by the mean electrostatic potential, HSE06's valence-band top lies 0.31 eV below r²SCAN's, and its conduction-band bottom 0.19 eV above r²SCAN's, whose gap is 2.07 eV with the supercell's settings. These values leave out spin–orbit coupling, which narrows the ground state's gap by 0.10 eV. Unless it is said below, a deep level stays put while those edges move, so its depth changes by that edge's shift.", "At a charge of +2, its nearest Zn (at first 2.47 Å away) moves about 0.7 Å outwards, its nearest Sn (at first 2.54 Å away) moves about 0.8 Å outwards, and its 2 nearest Li (at first 2.56 to 2.59 Å away) move by 0.4 to 0.8 Å outwards. At a charge of +1, with one unpaired electron and 74% of the atoms' spin on one Sn and two Se, its nearest Zn (at first 2.47 Å away) moves about 0.65 Å outwards, its nearest Sn (at first 2.54 Å away) moves about 0.05 Å inwards, and its 2 nearest Li (at first 2.56 to 2.59 Å away) move by 0.5 to 0.7 Å outwards. At a charge of 0, its nearest Zn (at first 2.47 Å away) moves about 0.5 Å outwards, its nearest Sn (at first 2.54 Å away) moves about 0.55 Å inwards, and its 2 nearest Li (at first 2.56 to 2.59 Å away) move about 0.4 Å outwards.", "At a charge of +1 the defect can capture an electron from the conduction-band bottom, which frees 1.80 eV. The atoms then move, by 6.7 amu^½ Å in mass-weighted distance, and give 0.74 eV to phonons, so the emission peaks at 1.07 eV. Of that relaxation, 0.10 eV is the correction for the cell's size, mostly for the ions' polarisation beyond it. The motion and its forces are only those within the cell. By the forces that set off that motion, the phonons' mean energy is 21 meV, and so the Huang–Rhys factor is 35. That makes the band 0.29 eV wide at half its height in the cold, and 0.47 eV at 300 K. The two states' parabolas cross 0.39 eV up, which is the classical barrier to capture without light. Any error in HSE06's gap passes into these energies. Stiff modes rule the phonons' mean energy, so the Huang–Rhys factor is a lower bound. In our tests in GaN, this method's emission peaks were 0.15 to 0.9 eV too low.", "No run was made at a negative charge, since the search stops where PBEsol shows no level of the defect's own for more electrons, so such a state isn't ruled out.", "A separate search, for the crystal's doping limits, found this defect lower, with a formation energy at the valence-band top of 6.01 eV at a charge of −2, though perhaps on another site. So a stable charge or a level may be missing or wrong here.", "With the Fermi level less than 0.07 eV above the valence-band top its energy is below zero, so it would form until it had pushed the Fermi level back.", "The charge +1 is stable by only 0.10 eV, which is within this method's error, so it may not be stable at all. HSE06 often makes so wide a gap too narrow, by a few tenths of an eV or, in the widest, by over 2 eV, so levels may lie further from one edge or both than is given, and one just inside the true gap may be missed. The edges' error also passes into the formation energies of charged states, and of those with a shallow or localised carrier."]}, "run_times": {"this_property": ["Our DFT code, r²SCAN single point (16 atoms, 36 k-points): 26 s on 4 vCPUs (Intel Xeon).", "Our DFT code, HSE06 single point with band energies (16 atoms, 36 k-points, bands at 3 k-points): 4.6 min on 16 vCPUs (Intel Xeon).", "Our DFT code, r²SCAN single point with band energies (16 atoms, 54 k-points, bands at 4 k-points): 28 s on 4 vCPUs (Intel Xeon).", "Our DFT code, r²SCAN DFPT Γ-point phonons, permittivity and Born charges with their ground state (16 atoms, 36 k-points, further k-points of its own for the field's response): 2.0 min on 16 vCPUs (AMD EPYC).", "pydefect, finite-size charge corrections, 9 runs: 2 to 3 s each on 4 vCPUs (AMD EPYC), summing to 24 s.", "Its runs, timed or not, include those on the perfect crystal, and any on an element, but not those behind its hull of competing phases."]}}